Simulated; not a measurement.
{"material": "perovskite NdLuO₃, stress-free", "wanted": "its permittivity, soft modes and gap, as a capacitor's dielectric", "series": ["perovskite NdMO₃, stress-free: M changes", "perovskite ALuO₃, stress-free: A changes"], "method": "Plane-wave PAW DFT in VASP 6.6.1 (a patched build, r10), at 0 K and without spin, in a neutral periodic cell, Nd₄Lu₄O₁₂. It has a cutoff of 600 eV, mostly the GW potentials, a correction for Pulay stress, and 16 k-points, moved a quarter of a step off Γ. The 4f shell of Nd and Lu is held in the core. The learned potential PET-MAD searched for distortions from 34 shaken starts, and PBEsol relaxed its lowest minimum. Each functional relaxed the atoms and the lattice itself, and went on downhill wherever a vibration at Γ was unstable, alone or with a strain, whose stiffness was taken from the learned potential. So only distortions with this cell's period were tried. Force constants are by central differences: along all 57 directions in PBEsol, and along the soft and polar ones (11 in r²SCAN+rVV10 and 11 in the LDA) in the others, with PBEsol's between the rest. Optical permittivities and Born charges are by perturbation theory, which VASP doesn't have for meta-GGAs. So each permittivity that is labelled r²SCAN+rVV10 has that functional's structure and forces, but PBEsol's optical part and Born charges on that structure. For fields of 1 MV/cm, the atoms are relaxed at fixed strain under the field's forces on their zero-field Born charges, with the symmetry that the field leaves. Gaps are on a finer mesh through Γ. A hybrid's is for the r²SCAN+rVV10 structure, as PBEsol's gap there plus the hybrid's change from it on a coarse mesh. The dielectric-dependent hybrid is PBE0 with its share of exact exchange set to 1 over PBEsol's mean optical permittivity there.", "definitions": "Permittivities are relative and at fixed strain, for one domain with classical ions at 0 K, and have no part from moving walls, hopping defects or carriers. a, b and c are the conventional axes of the ideal perovskite structure, as this cell deforms them. Where it shears them, values along a, b and c are along the three perpendicular directions that lie nearest to them. A mean is a third of the trace. A numerical range is for every force constant being 0.1 eV/Å² stiffer or softer, and a permittivity is given as over a value where a direction that carries a dipole is too flat to resolve. The permittivity between two fields is the change in electric displacement over the change in field, each applied to the relaxed cell. An axis's soft mode is the lowest transverse vibration that gives at least a tenth of the ions' permittivity along it, or else the one that gives most. Where several give about a tenth, a slight change in the forces can change which that is. A negative frequency is an imaginary one. A polar distortion is one that allows a polarisation which the ions on their ideal sites wouldn't, and may be only a dopant's off-centring. Shifts are from the nearest ideal sites, less the anions' mean shift. Their polarisation has no part from the electrons, and includes that of the atoms that move around a dopant or vacancy, which isn't ferroelectricity. Space groups hold within 0.012 Å, and coordinations are Hoppe's effective ones. A cell's framework is the bonds of the cations on Lu's sites, up to 1.3 times each one's mean length. The cell counts as its phase while it keeps most of the ideal framework's bonds, gains few others, and keeps roughly its shape, so it may be tilted, distorted, or rebuilt around a dopant.", "known_errors": ["Against measurements, where the first method is judged by marks that were set beforehand. In these checks alone, a cell with any polar distortion counts as having a 1/ε of 0, since none of the measured crystals is ferroelectric.", "1/ε of zirconates, hafnates, scandates and like perovskites at room temperature, in r²SCAN+rVV10, PBEsol and the LDA: 22 values are off by a mean 10%, 13% and 11%, or with signs −2.5%, −8% and −2.3% (mark 20%). That passes.", "1/ε between undoped oxides or their axes, in r²SCAN+rVV10, PBEsol and the LDA: 20 changes are off by 23%, 24% and 26% of their mean size (mark 50%); the sign is right in 20, 20 and 20 of 20 (mark 80%). That passes. Scored again afterwards, with each polar cell's own permittivity: 20 changes are off by 24%, 26% and 26% of their mean size; the sign is right in 20, 19 and 20 of 20.", "The permittivity in a field has no check against measurements for such oxides.", "Undoped oxides' soft modes at room temperature, in r²SCAN+rVV10, PBEsol and the LDA: 11 values are off by a mean 17%, 27% and 15%, or with signs −14%, −27% and −9% (mark 15%). That misses.", "Undoped oxides' lattice constants at room temperature, in r²SCAN+rVV10, PBEsol and the LDA: 12 values are off by a mean 0.2%, 0.3% and 1.2%, or with signs −0.2%, −0.3% and −1.2% (mark 0.5%). That passes.", "Undoped oxides' optical permittivity, which for the first method is PBEsol's on its structure, in r²SCAN+rVV10, PBEsol and the LDA: 7 values are off by a mean 15%, 16% and 15%, or with signs 15%, 16% and 15% (mark 10%). That misses.", "Undoped oxides' gaps, mostly optical ones, in HSE06, the dielectric-dependent hybrid, r²SCAN+rVV10, PBEsol and the LDA: 18 values are off by a mean 8%, 6%, 29%, 42% and 40%, or with signs −2.6%, 3.0%, −29%, −42% and −40% (mark 10%); 11 changes are off by 38%, 20%, 38%, 48% and 43% of their mean size (mark 50%); the sign is right in 10, 11, 10, 9 and 10 of 11 (mark 80%). That passes.", "A ferroelectric cell's permittivity is that of one frozen domain. So a dopant or strain that makes it more polar can lower it here, and yet raise it at room temperature, by bringing the Curie point nearer. No such permittivity has a check against measurements.", "A finer k-mesh moved a soft mode's force constant by up to 0.1 eV/Å² in rutile, anatase and SrTiO₃, which is about 3% of a permittivity of 100, and 30% of one of 1,000. Equivalent axes can differ by as much. Four cases were repeated whole on finer meshes, which moved their gaps by under 1%.", "In the first 63 repeats in Quantum ESPRESSO, with other potentials, PBEsol's 1/ε differed by a median 3%. Soft crystals differed more: KTaO₃'s permittivity was about 330 here and 2,500 there, and BaO's 109 and 75.", "The learned potential slightly favours polar forms. Of the first 135 cells that were searched again from another seed, two ended lower, by 1 and 4 meV per formula unit. "], "static_permittivity_along_a_b_c": {"r²SCAN+rVV10": [22.7, 22.7, 28.0], "PBEsol": [23.1, 23.1, 29.0], "LDA": [22.0, 22.0, 26.8]}, "mean_static_permittivity": {"r²SCAN+rVV10": 24.5, "PBEsol": 25.1, "LDA": 23.6}, "principal_static_permittivities": {"r²SCAN+rVV10": [21.0, 24.5, 28.0], "PBEsol": [21.5, 24.7, 29.0], "LDA": [20.4, 23.6, 26.8]}, "optical_permittivity_along_a_b_c": {"PBEsol on the r²SCAN+rVV10 structure": [4.66, 4.66, 4.38], "PBEsol": [4.66, 4.66, 4.37], "LDA": [4.68, 4.68, 4.38]}, "along c (the most polarisable axis in PBEsol)": {"static_permittivity's_numerical_range": {"r²SCAN+rVV10": [26.7, 29.5], "PBEsol": [27.5, 30.8], "LDA": [25.6, 28.2]}, "permittivity_between_fields_of_±1_MV_per_cm": {"r²SCAN+rVV10": 27.8, "PBEsol": 29.0, "LDA": 26.7}, "polarisation_gained_in_each_field_uC_per_cm2": {"r²SCAN+rVV10": [2.37, 2.37], "PBEsol": [2.48, 2.48], "LDA": [2.28, 2.28]}, "energy_stored_in_each_field_J_per_cm3": {"r²SCAN+rVV10": [1.19, 1.19], "PBEsol": [1.23, 1.23], "LDA": [1.13, 1.13]}}, "soft_mode_along_a_b_c_per_cm": {"r²SCAN+rVV10": [137, 137, 91], "PBEsol": [135, 135, 88], "LDA": [141, 141, 93]}, "its_share_of_the_ions'_permittivity": {"r²SCAN+rVV10": [0.17, 0.17, 0.36], "PBEsol": [0.17, 0.17, 0.38], "LDA": [0.17, 0.17, 0.31]}, "the_cell's_lowest_and_highest_optical_vibration_per_cm": {"PBEsol": [69, 644]}, "gap_eV": {"r²SCAN+rVV10": 5.53, "PBEsol": 4.87, "LDA": 4.97, "HSE06": 6.52, "dielectric-dependent hybrid": 6.97}, "dielectric-dependent_hybrid's_share_of_exact_exchange": 0.219, "space_group": {"r²SCAN+rVV10": "Pnma", "PBEsol": "Pnma", "LDA": "Pnma"}, "a_b_c_A": {"r²SCAN+rVV10": [4.111, 4.111, 4.119], "PBEsol": [4.098, 4.098, 4.116], "LDA": [4.069, 4.069, 4.073]}, "angles_deg": {"r²SCAN+rVV10": [90.0, 90.0, 92.5], "PBEsol": [90.0, 90.0, 92.5], "LDA": [90.0, 90.0, 92.5]}, "volume_per_formula_unit_A3": {"r²SCAN+rVV10": 69.56, "PBEsol": 69.08, "LDA": 67.39}, "mean_polar_shift_of_Lu_along_a_b_c_A": {"r²SCAN+rVV10": [0.0, 0.0, 0.0], "PBEsol": [0.0, 0.0, 0.0], "LDA": [0.0, 0.0, 0.0]}, "mean_angle_at_the_anions_that_join_octahedra_deg": {"r²SCAN+rVV10": 140.6, "PBEsol": 140.2, "LDA": 140.3}, "what_explains_them_in_r²SCAN+rVV10": {"by_element": {"Nd": {"mean_bond_A": 2.433, "shortest_bond_A": 2.324, "coordination": 5.7, "largest_shift_A": 0.35, "mean_PBEsol_born_charge_along_a_b_c_e": [4.15, 4.15, 3.52]}, "Lu": {"mean_bond_A": 2.184, "shortest_bond_A": 2.167, "coordination": 6.0, "largest_shift_A": 0.0, "mean_PBEsol_born_charge_along_a_b_c_e": [3.85, 3.85, 3.76]}, "O": {"largest_shift_A": 0.78, "mean_PBEsol_born_charge_along_a_b_c_e": [-2.67, -2.67, -2.43]}}, "framework's_bonds": {"ideal": 24, "lost": 0, "new": 0}, "valence_edge": {"over_the_mean_potential_at_the_oxygen_cores_eV": 121.37, "elements'_shares": {"O": 0.91, "Lu": 0.08}}, "conduction_edge": {"over_the_mean_potential_at_the_oxygen_cores_eV": 126.9, "elements'_shares": {"Nd": 0.67, "Lu": 0.23, "O": 0.1}}}, "r²SCAN+rVV10_structure": {"cell_A": [[4.022, 4.022, 0.0], [4.199, -4.199, 0.0], [0.0, 0.0, -8.238]], "fractional_positions": {"Nd": "0.9822 0.0562 0.5000; 0.0178 0.9438 0.0000; 0.5178 0.5562 0.5000; 0.4822 0.4438 0.0000", "Lu": "0.0000 0.5000 0.7500; 0.0000 0.5000 0.2500; 0.5000 0.0000 0.7500; 0.5000 0.0000 0.2500", "O": "0.1257 0.4457 0.5000; 0.8743 0.5543 0.0000; 0.1931 0.1957 0.8164; 0.3743 0.9457 0.5000; 0.1931 0.1957 0.1836; 0.6257 0.0543 0.0000; 0.3069 0.6957 0.8164; 0.3069 0.6957 0.1836; 0.6931 0.3043 0.6836; 0.8069 0.8043 0.6836; 0.6931 0.3043 0.3164; 0.8069 0.8043 0.3164"}}, "run_times": ["a search with the learned potential PET-MAD, 3 runs (10 to 20 atoms): 28 to 109 s each on 16 vCPUs (AMD EPYC, Intel Xeon).", "PBEsol relaxation in VASP, 7 runs (10 to 20 atoms): 36 to 248 s each on 16 vCPUs (AMD EPYC, Intel Xeon).", "PBEsol forces on displaced atoms in VASP, 2 runs (20 atoms): 416 to 680 s each on 16 vCPUs (AMD EPYC).", "r²SCAN+rVV10 relaxation in VASP, 3 runs (10 to 20 atoms): 204 to 934 s each on 16 vCPUs (AMD EPYC, Intel Xeon).", "PBEsol permittivity and Born charges by perturbation theory in VASP, 2 runs (20 atoms): 674 to 882 s each on 16 vCPUs (AMD EPYC, Intel Xeon).", "r²SCAN+rVV10 forces on displaced atoms in VASP, 2 runs (20 atoms): 778 to 998 s each on 16 vCPUs (AMD EPYC).", "r²SCAN+rVV10 relaxation under constant forces in VASP (20 atoms): 701 s on 16 vCPUs (AMD EPYC).", "r²SCAN+rVV10 levels on a fine mesh in VASP (20 atoms): 306 s on 16 vCPUs (Intel Xeon).", "PBEsol relaxation under constant forces in VASP (20 atoms): 229 s on 16 vCPUs (AMD EPYC).", "PBEsol levels on a fine mesh in VASP, 4 runs (10 to 20 atoms): 35 to 222 s each on 16 vCPUs (AMD EPYC, Intel Xeon).", "LDA relaxation in VASP, 3 runs (10 to 20 atoms): 52 to 258 s each on 16 vCPUs (AMD EPYC).", "LDA forces on displaced atoms in VASP (20 atoms): 377 s on 16 vCPUs (AMD EPYC).", "LDA permittivity and Born charges by perturbation theory in VASP (20 atoms): 772 s on 16 vCPUs (Intel Xeon).", "LDA relaxation under constant forces in VASP (20 atoms): 168 s on 16 vCPUs (Intel Xeon).", "LDA levels on a fine mesh in VASP (20 atoms): 194 s on 16 vCPUs (AMD EPYC).", "HSE06 single point in VASP, 3 runs (10 to 20 atoms): 355 to 452 s each on 32 vCPUs (AMD EPYC).", "dielectric-dependent hybrid single point in VASP (20 atoms): 401 s on 32 vCPUs (AMD EPYC).", "a relaxation with the learned potential PET-MAD (20 atoms): 57 s on 8 vCPUs (AMD EPYC)."]}